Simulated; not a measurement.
{"formula": "MgAg4Ga2", "space_group": "Fddd", "property": "orbital make-up of the electronic states", "method": {"name": "r²SCAN, with Löwdin's projections of the states", "program": "our DFT code", "known_error": "In our tests on 61 crystals, our DFT code and VASP agreed within 0.05 eV on a centre and 1 point on a share nine times in ten, but another choice of orbitals often changes a share by 10 to 60% of itself, and typically moves a centre by 0.1 eV, or by 0.3 for an early metal's d and 0.7 for a metal's p."}, "notes": ["Our DFT code projects the states on free atoms' orbitals, made orthogonal by Löwdin's method, and our own script averages over energy, so counts and shares are approximate.", "A shell's centre is the mean energy of the middle 80% of its filled states, over all its element's atoms, and its marks are the means around their 10% and 90% points. Its count includes its share of the bonds, so a formally empty shell has one too.", "Energies are from the Fermi level, and states are counted down to −12 eV, or −17 for Ga 4s and Ga 4p. A shell may have gaps between its marks, so its centre is a mean and needn't be a level. Weight in a distant band can pull a mark far out, and the centre too.", "Densities of states are of both spins, and are converged to about 5%, except beside narrow peaks and in dips. Those at the Fermi level are averaged over about 0.1 eV, so beside a steep edge they take in its tail.", "The rest of the states lies in shells that aren't named, such as most elements' outer s, or in no orbital, as between the atoms. Most metals' empty p shells aren't projected on, so their neighbours' counts and shares take in part of that weight."], "structure": {"origin_choice": 2, "cell": {"a": 5.4, "b": 10.438, "c": 17.829}, "sites": [["Mg", "8a", 0.125, 0.125, 0.125], ["Ag", "32h", 0.0007, 0.002, 0.2759], ["Ga", "16g", 0.125, 0.125, 0.4019]], "relaxed_in": "r²SCAN", "starting_structure": "a calculated one from the Alexandria database"}, "values": {"filled_shells": {"Ag 4d": {"electrons_per_atom": 9.8, "centre_eV": -5.28, "lower_mark_eV": -6.3, "upper_mark_eV": -4.1}, "Ga 4s": {"electrons_per_atom": 1.4, "centre_eV": -6.65, "lower_mark_eV": -9.4, "upper_mark_eV": -1.7}, "Ga 4p": {"electrons_per_atom": 2.8, "centre_eV": -3.35, "lower_mark_eV": -7.1, "upper_mark_eV": -0.6}}, "states_at_the_fermi_level_per_eV_per_atom": 0.22, "mean_states_per_eV_per_atom_in_ranges_from_the_fermi_level": {"−1.5 to 0 eV": 0.3, "−0.3 to 0 eV": 0.26, "0 to 0.3 eV": 0.2, "0 to 1.5 eV": 0.26}, "shares_at_the_fermi_level_percent": {"Ga 4p": 46, "Ag 4d": 10, "Ga 4s": 9, "the rest": 35}, "states_at_the_fermi_level_per_eV_per_atom_of_its_element": {"Ag 4d": 0.039, "Ga 4s": 0.069, "Ga 4p": 0.36}}, "ground_state": {"method": "r²SCAN", "program": "our DFT code", "energy_above_hull_meV_per_atom": 54, "magnetic_order": "none"}, "notes_on_the_results": {"notes": ["Within 1.5 eV of the Fermi level the density of states, per eV and atom and averaged over about 0.1 eV, is highest (0.34) at −1.10 eV. Within 1.5 eV of the Fermi level it is lowest (0.19) at +0.25 eV."]}, "run_times": {"this_property": ["Our DFT code, r²SCAN single point with density of states (14 atoms, 8×8×8 k-mesh, 14×14×14 k-mesh for the density of states): 1.8 min on 16 vCPUs (Intel Xeon)."]}}